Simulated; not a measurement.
{"formula": "Li2Pb5Cl12", "space_group": "C2/m", "property": "Bader charges", "method": {"name": "r²SCAN+rVV10, with Bader's analysis of the density", "program": "our DFT code", "known_error": "In our tests on over 100 crystals, our DFT code's and VASP's mean charges of an element differed by 0.01 e in the median, and by about 0.3 e at most, in perchlorates, where our DFT code's match a calculation with all the electrons."}, "notes": ["Sites are numbered by element in the order of the structure's list, and are given only where an element's atoms differ by 0.05 e or more.", "A Bader charge is not an oxidation state: in a salt it's usually smaller, and in an alloy it also counts how the atoms share the space.", "Our own script averages the atoms' charges, and gives any maximum of the density on a bond between two like atoms of a non-metal or metalloid to those atoms.", "The values leave out spin–orbit coupling.", "The remaining notes are on the crystal's structure and ground state.", "Without spin–orbit coupling, the gap in r²SCAN+rVV10 of a halide of Tl or Pb is typically about 10% too narrow.", "With spin–orbit coupling a gap in r²SCAN+rVV10 is usually too narrow, so it needn't be nearer the real one than the gap without."], "structure": {"cell": {"a": 15.929, "b": 7.427, "c": 9.052, "beta": 106.87}, "sites": [["Li", "4g", 0, 0.2252, 0], ["Pb", "2c", 0, 0, 0.5], ["Pb", "4i", 0.315, 0, 0.6595], ["Pb", "4i", 0.3184, 0, 0.156], ["Cl", "4i", 0.0042, 0, 0.8099], ["Cl", "4i", 0.4976, 0, 0.7961], ["Cl", "8j", 0.1496, 0.2502, 0.5714], ["Cl", "8j", 0.1659, 0.2561, 0.0875]], "relaxed_in": "r²SCAN+rVV10", "starting_structure": "a calculated one from the Alexandria database"}, "values": {"mean_charges_e": {"Li": 0.91, "Pb": 1.36, "Cl": -0.72}, "charges_of_unlike_sites_e": {"Cl1": -0.79, "Cl2": -0.73, "Cl3": -0.7, "Cl4": -0.7}, "mean_basin_volumes_Å3": {"Li": 3.6, "Pb": 24.1, "Cl": 31.4}}, "ground_state": {"method": "r²SCAN+rVV10", "program": "our DFT code", "energy_above_hull_meV_per_atom": 50, "magnetic_order": "none"}, "run_times": {"this_property": ["Our DFT code, r²SCAN+rVV10 single point with Bader charges (19 atoms, 96 k-points): 16 s on 16 vCPUs (Intel Xeon)."]}}